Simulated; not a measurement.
{"material": "amorphous SiO₂/largely crystalline HfO₂ with an oxide layer of 50% Be and 50% Sn", "family": "dipole layers between amorphous silica and largely crystalline hafnia", "design": {"dopant": "Sn", "codopant": "Be", "share": 50}, "added_cations_1e14_per_cm2": {"Be": 3.63, "Sn": 3.63}, "method": "Learned potentials made this structure. NEP89 quenched the two films, and PET-MAD relaxed them, and then, with every mass set to 25 u, melted the middle of the stack at 5000 K, held it at 3200 K for 4.5 ps, cooled it to 1400 K in 9 ps and then to 100 K, and relaxed it. r²SCAN at 500 eV (PAW, Γ point, dipole correction) then relaxed it for up to 12 steps, towards 0.12 eV/Å. Atoms tagged 0 stayed where the potentials put them, and those tagged 2 moved as one body. The undoped stacks' and crystalline oxides' values were calculated beforehand in the DFT code, with the same PAW files. A threshold shift is the vacuum step of a blank, which is the same stack with a layer of HfO₂, less this stack's.", "check_against_measurements": "This method missed its check: for six elements, differences between mean shifts were 0.32 V off, where 0.25 was allowed and predicting no change gives 0.44. That supports a large change's direction, and not its size. The other quantities are unchecked. No measured shift was compared for Be. No measured shift was compared for Sn.", "limits": "There is no silicon channel, gate metal or fixed charge, and the layer was put at the interface by hand. The potentials have no explicit long-range electrostatics. PET-MAD's energies favour large dipoles more than r²SCAN's do, so it probably exaggerates differences between layers. The slab's free faces can set its gap. The melt's height is fixed by an assumed volume for each oxide, which the added thickness mostly repeats.", "note": "This is one small glass. Its step scatters from glass to glass by 0.6 to 1.2 V, depending on the layer, so only the mean of many is a prediction. A state's shares are as the DFT code divides it among the atoms, and another division would give other shares.", "zero_of_the_shifts": "The blank only adds HfO₂ to HfO₂, which should shift nothing, yet its vacuum step lies 0.26 ± 0.05 V from that of the stack with no layer, for an unknown cause. So the zero of these shifts is unsure by about that much, and those from the blank were mostly more negative than the measured ones.", "threshold_shift_of_all_cells_V": {"mean": -0.002, "standard_error": 0.074, "cells": 120, "mean_from_the_stack_with_no_layer": 0.257}, "r2SCAN": {"vacuum_step_hafnia_less_silica_eV": -1.299, "slab_gap_eV": 3.755, "highest_filled_state_shares": {"O": 0.93, "Si": 0.0, "Hf": 0.03, "Be": 0.02, "Sn": 0.01}, "lowest_empty_state_shares": {"O": 0.57, "Si": 0.03, "Hf": 0.05, "Be": 0.02, "Sn": 0.33}, "threshold_shift_V": -0.378, "largest_force_left_eV_per_angstrom": 0.217, "dopants": {"Be": {"effective_coordination_number": 3.35, "oxygen_bond_angstrom": 1.589, "share_of_its_oxygens_on_Si": 0.5, "share_of_its_oxygens_on_Hf": 0.64}, "Sn": {"effective_coordination_number": 4.72, "oxygen_bond_angstrom": 2.005, "share_of_its_oxygens_on_Si": 0.4, "share_of_its_oxygens_on_Hf": 0.6}}, "Si_O_Si_bridges": 41, "oxygens_on_one_Si": 14, "O_O_bonds": 0}, "structure_from_the_learned_potentials": {"cell_angstrom": [10.5, 10.5, 28.0], "elements": "O O O O Si O O Si Si Si O O Si O O O O Si Si O O O O O Si Si O Si O O O O O Si Si Si O Si Si Si Si O O O O O O Si O O O O O O O O O O Si Si Si O O Si O O Si O O O Si O O O Hf O O Hf O O O Hf O O Hf O Hf Hf O O O O Hf Hf Hf O O O Hf Hf O O O O O O O Hf Hf Hf Hf O O Hf Hf O O O O Hf O O Hf Hf O Hf O Hf O O O Hf O O O O O O Hf O O O O O Be Sn O O Be O O Be Sn O O O Be Sn O O O O O Sn", "tags": "01001011111001110110111010011010100000000111001001101010000100000110111021211212122221222112111221122222221111111222111112112112121212122222121111111111111111111111", "positions_angstrom": [[6.782, 2.084, 7.278], [8.936, 8.284, 10.599], [2.41, 1.189, 8.075], [6.141, 0.869, 5.038], [0.941, 6.436, 12.01], [6.708, 7.78, 6.307], [4.934, 8.785, 10.5], [10.427, 2.017, 10.714], [10.257, 5.002, 9.575], [1.345, 9.035, 12.941], [2.729, 3.008, 12.324], [4.824, 8.987, 5.159], [7.979, 6.825, 6.725], [5.49, 2.735, 11.896], [4.499, 6.19, 9.737], [0.87, 5.732, 10.553], [10.348, 5.186, 7.96], [2.415, 0.461, 9.525], [8.305, 7.191, 9.593], [9.706, 1.882, 7.681], [1.34, 1.283, 10.397], [7.882, 8.64, 13.053], [8.856, 5.712, 9.978], [5.014, 4.557, 7.475], [5.153, 10.373, 10.745], [10.426, 5.354, 6.345], [1.465, 5.712, 5.893], [2.66, 4.52, 16.284], [2.094, 9.411, 9.139], [2.702, 5.34, 8.171], [10.278, 3.453, 9.99], [10.083, 3.88, 5.788], [10.414, 2.162, 12.319], [9.359, 0.531, 8.515], [7.016, 2.098, 5.665], [4.957, 0.007, 5.766], [5.346, 5.989, 5.217], [6.513, 0.741, 8.135], [1.21, 9.049, 7.798], [5.143, 7.518, 5.826], [9.977, 2.309, 6.134], [6.731, 7.19, 9.64], [10.352, 9.511, 12.44], [1.502, 5.528, 13.261], [9.336, 6.486, 5.849], [7.905, 10.429, 8.154], [3.715, 0.569, 10.45], [2.366, 6.455, 7.044], [0.948, 1.643, 5.799], [0.729, 9.691, 17.226], [6.087, 0.732, 9.693], [7.331, 5.355, 6.914], [9.961, 6.932, 12.61], [8.602, 1.874, 5.325], [3.977, 3.728, 9.942], [1.222, 7.476, 7.589], [6.362, 3.542, 5.265], [3.753, 7.246, 6.69], [2.174, 0.802, 6.479], [5.429, 7.241, 10.55], [5.979, 4.816, 6.195], [10.334, 9.829, 8.074], [5.356, 10.391, 7.364], [4.13, 4.898, 8.792], [1.809, 9.721, 6.451], [1.822, 7.813, 11.937], [4.141, 3.476, 11.563], [3.577, 0.885, 5.659], [9.333, 1.003, 10.065], [5.839, 6.866, 12.066], [9.207, 8.377, 12.206], [8.545, 7.534, 8.044], [7.573, 5.643, 21.135], [9.284, 4.206, 18.528], [2.321, 6.762, 21.432], [2.317, 7.126, 19.212], [9.646, 5.456, 15.494], [9.323, 1.51, 21.433], [9.057, 9.437, 18.55], [7.571, 8.169, 20.943], [4.06, 1.62, 17.346], [4.071, 4.178, 22.532], [4.063, 2.922, 20.949], [5.822, 8.134, 22.895], [2.321, 1.513, 21.433], [5.738, 6.919, 19.319], [5.823, 6.76, 21.427], [4.071, 9.427, 22.53], [2.324, 5.328, 22.962], [2.312, 9.671, 19.244], [5.875, 4.238, 19.036], [0.568, 8.168, 20.946], [7.522, 8.194, 18.892], [2.292, 0.404, 17.713], [4.261, 2.946, 18.848], [5.825, 5.326, 22.955], [0.57, 2.919, 20.951], [5.986, 9.422, 18.534], [5.555, 0.238, 16.986], [5.823, 1.511, 21.432], [9.322, 2.883, 22.903], [2.319, 8.135, 22.901], [5.822, 0.075, 22.958], [2.323, 0.077, 22.959], [4.071, 0.396, 21.14], [7.571, 2.919, 20.948], [7.494, 1.234, 17.471], [7.554, 2.7, 15.162], [7.501, 2.863, 18.696], [0.419, 2.992, 18.834], [4.0, 8.286, 18.761], [1.197, 8.419, 14.42], [5.613, 6.306, 15.213], [0.572, 9.424, 22.53], [7.572, 9.423, 22.528], [9.323, 0.073, 22.96], [7.106, 4.157, 13.914], [3.775, 9.646, 17.166], [7.039, 3.916, 16.85], [9.362, 0.326, 17.064], [9.369, 6.964, 19.297], [7.572, 0.394, 21.141], [0.73, 6.636, 15.116], [5.761, 5.592, 17.499], [9.321, 8.132, 22.898], [0.606, 8.32, 18.75], [3.054, 3.931, 14.851], [7.574, 4.177, 22.528], [5.804, 1.723, 19.311], [9.321, 5.326, 22.957], [8.592, 10.015, 15.518], [0.572, 4.175, 22.535], [2.325, 2.06, 19.25], [5.821, 2.886, 22.9], [7.496, 6.756, 17.398], [0.572, 0.392, 21.14], [0.574, 5.641, 21.142], [2.321, 2.886, 22.905], [9.324, 6.76, 21.428], [4.063, 8.171, 20.946], [9.321, 1.822, 19.31], [4.071, 5.645, 21.14], [5.756, 0.139, 12.23], [0.209, 7.178, 17.104], [5.275, 7.728, 15.777], [9.265, 5.825, 17.391], [5.833, 9.156, 15.474], [4.63, 7.26, 17.131], [6.333, 1.598, 12.438], [3.896, 4.445, 17.401], [6.107, 1.227, 15.318], [2.765, 4.46, 13.43], [7.115, 10.117, 14.157], [9.394, 2.318, 15.8], [2.343, 6.073, 15.999], [1.323, 3.829, 17.008], [0.472, 2.452, 16.017], [1.587, 1.608, 13.205], [7.576, 1.457, 13.368], [1.443, 1.667, 15.111], [0.539, 1.583, 17.443], [4.128, 4.859, 12.534], [2.306, 10.32, 12.862], [5.821, 5.502, 13.454]]}, "structure_after_r2SCAN": {"cell_angstrom": [10.5, 10.5, 28.0], "elements": "O O O O Si O O Si Si Si O O Si O O O O Si Si O O O O O Si Si O Si O O O O O Si Si Si O Si Si Si Si O O O O O O Si O O O O O O O O O O Si Si Si O O Si O O Si O O O Si O O O Hf O O Hf O O O Hf O O Hf O Hf Hf O O O O Hf Hf Hf O O O Hf Hf O O O O O O O Hf Hf Hf Hf O O Hf Hf O O O O Hf O O Hf Hf O Hf O Hf O O O Hf O O O O O O Hf O O O O O Be Sn O O Be O O Be Sn O O O Be Sn O O O O O Sn", "tags": "01001011111001110110111010011010100000000111001001101010000100000110111021211212122221222112111221122222221111111222111112112112121212122222121111111111111111111111", "positions_angstrom": [[6.782, 2.084, 7.278], [9.155, 8.322, 10.473], [2.41, 1.189, 8.075], [6.141, 0.869, 5.038], [0.99, 6.607, 11.797], [6.708, 7.78, 6.307], [4.82, 8.799, 10.269], [10.41, 2.023, 10.753], [10.251, 5.017, 9.56], [1.372, 9.167, 12.896], [2.585, 2.969, 12.01], [4.824, 8.987, 5.159], [7.979, 6.825, 6.725], [5.388, 2.606, 11.76], [4.594, 6.17, 9.685], [0.87, 5.93, 10.347], [10.348, 5.186, 7.96], [2.359, 0.452, 9.507], [8.369, 7.215, 9.599], [9.706, 1.882, 7.681], [1.243, 1.215, 10.339], [7.86, 8.644, 12.81], [8.839, 5.708, 9.975], [5.014, 4.557, 7.475], [5.063, 10.351, 10.619], [10.426, 5.354, 6.345], [1.465, 5.712, 5.893], [2.187, 4.324, 15.861], [2.098, 9.394, 9.129], [2.702, 5.34, 8.171], [10.337, 3.501, 10.069], [10.083, 3.88, 5.788], [10.45, 2.162, 12.362], [9.359, 0.531, 8.515], [7.016, 2.098, 5.665], [4.957, 0.007, 5.766], [5.346, 5.989, 5.217], [6.513, 0.741, 8.135], [1.21, 9.049, 7.798], [5.143, 7.518, 5.826], [9.977, 2.309, 6.134], [6.825, 7.305, 9.854], [10.369, 9.637, 12.398], [1.463, 5.567, 12.938], [9.336, 6.486, 5.849], [7.905, 10.429, 8.154], [3.661, 0.607, 10.418], [2.366, 6.455, 7.044], [0.948, 1.643, 5.799], [0.178, 9.675, 16.817], [6.06, 0.746, 9.678], [7.331, 5.355, 6.914], [10.032, 7.058, 12.536], [8.602, 1.874, 5.325], [3.965, 3.676, 9.828], [1.222, 7.476, 7.589], [6.362, 3.542, 5.265], [3.753, 7.246, 6.69], [2.174, 0.802, 6.479], [5.388, 7.308, 10.504], [5.979, 4.816, 6.195], [10.334, 9.829, 8.074], [5.356, 10.391, 7.364], [4.13, 4.898, 8.792], [1.809, 9.721, 6.451], [1.847, 7.993, 11.809], [4.068, 3.367, 11.42], [3.577, 0.885, 5.659], [9.276, 1.065, 10.059], [5.54, 7.028, 12.084], [9.261, 8.501, 12.084], [8.545, 7.534, 8.044], [7.089, 5.696, 20.72], [8.854, 4.264, 18.101], [1.837, 6.816, 21.017], [1.861, 7.125, 18.82], [9.218, 5.575, 15.051], [8.839, 1.564, 21.018], [8.597, 9.488, 18.334], [7.087, 8.223, 20.528], [3.632, 1.586, 16.914], [3.587, 4.232, 22.117], [3.579, 2.975, 20.534], [5.337, 8.188, 22.48], [1.837, 1.567, 21.018], [5.278, 6.973, 18.907], [5.339, 6.814, 21.012], [3.586, 9.481, 22.115], [1.84, 5.382, 22.547], [1.847, 9.671, 18.733], [5.365, 4.266, 18.635], [0.084, 8.222, 20.531], [7.04, 8.216, 18.481], [1.821, 0.416, 17.145], [3.792, 2.907, 18.43], [5.34, 5.38, 22.54], [0.085, 2.973, 20.536], [5.536, 9.454, 18.046], [5.067, 0.186, 16.463], [5.338, 1.564, 21.017], [8.838, 2.937, 22.488], [1.835, 8.189, 22.486], [5.337, 0.128, 22.543], [1.838, 0.13, 22.544], [3.587, 0.45, 20.725], [7.087, 2.972, 20.533], [6.986, 1.391, 16.969], [7.222, 2.574, 14.908], [7.011, 2.947, 18.301], [-0.064, 3.035, 18.483], [3.504, 8.321, 18.33], [1.194, 8.431, 14.314], [5.185, 6.219, 14.933], [0.087, 9.478, 22.115], [7.088, 9.477, 22.114], [8.838, 0.127, 22.545], [6.941, 4.078, 13.622], [3.299, 9.624, 16.664], [6.662, 4.002, 16.481], [8.866, 0.324, 16.852], [8.885, 6.987, 18.861], [7.088, 0.448, 20.726], [0.393, 6.659, 14.734], [5.293, 5.608, 17.11], [8.837, 8.186, 22.483], [0.154, 8.342, 18.346], [2.422, 3.572, 14.411], [7.089, 4.23, 22.113], [5.356, 1.753, 18.917], [8.836, 5.38, 22.542], [8.002, 9.875, 15.42], [0.088, 4.229, 22.12], [1.876, 2.1, 18.832], [5.336, 2.94, 22.485], [7.03, 6.789, 16.984], [0.088, 0.446, 20.725], [0.09, 5.694, 20.726], [1.836, 2.939, 22.49], [8.84, 6.813, 21.013], [3.579, 8.224, 20.531], [8.783, 1.88, 18.914], [3.587, 5.698, 20.726], [5.66, 0.023, 12.114], [-0.12, 7.108, 16.736], [4.775, 7.675, 15.387], [8.802, 5.872, 16.947], [5.363, 9.059, 15.004], [4.102, 7.233, 16.729], [6.269, 1.514, 12.263], [3.469, 4.312, 16.895], [5.647, 1.18, 14.814], [2.55, 4.413, 13.049], [6.791, 9.994, 13.839], [9.073, 2.224, 15.473], [1.961, 5.856, 15.519], [0.85, 3.696, 16.592], [0.093, 2.31, 15.836], [1.633, 1.756, 13.326], [7.488, 1.346, 13.176], [1.173, 1.351, 15.177], [0.021, 1.524, 17.264], [4.048, 4.745, 12.394], [2.33, 10.46, 12.896], [5.726, 5.481, 13.236]]}, "run_times": ["melt and quench of 2 cells with the learned potential PET-MAD, 64 runs (164 atoms): 2,167 to 7,486 s each on 4 vCPUs (AMD EPYC, Intel Xeon).", "r²SCAN relaxation, 128 runs (164 atoms): 135 to 988 s each on 16 vCPUs (AMD EPYC, Intel Xeon).", "HSE06 single point, 4 runs (164 atoms): 730 to 1,393 s each on 16 vCPUs (AMD EPYC, Intel Xeon)."]}